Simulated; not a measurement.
{"material": "amorphous Al₇₃Ge₂₇ oxide", "nominal_atomic_percent": {"Al": 27.7, "Ge": 10.25, "O": 62.05}, "how_its_cells_were_made": "The learned potential PET-MAD-S 1.6 cooled 6 melts of about 101 atoms (starting temperature 3200 to 3800 K) at 71 to 84 K/ps, with its pressure corrected to DFT's, to 45% of their starting temperature, and then to 300 K in a few ps. VASP, in r²SCAN+rVV10 without spin, then relaxed each glass's atoms and volume at 0 K. Springs kept the hot anions from pairing. So fast a quench leaves more disorder than a real glass has, and the composition may really crystallise or unmix.", "cell": "Number 2 of 6. One cell's values scatter about the glass's.", "atoms_in_the_cell": {"Al": 28, "Ge": 10, "O": 62}, "structure": {"method": "A learned potential's quench, last relaxed in r²SCAN+rVV10 by our DFT code.", "cubic_cell_side_angstrom": 10.296, "positions_angstrom": {"Al": [[5.0, 9.91, 1.52], [8.74, 8.05, 4.44], [10.16, 2.46, 3.39], [3.76, 8.35, 3.94], [6.58, 4.44, 0.51], [9.8, 5.92, 6.88], [1.28, 7.51, 5.82], [4.34, 1.26, 3.92], [3.38, 1.72, 6.37], [8.91, 6.66, 9.89], [8.64, 9.47, 9.71], [7.07, 2.75, 3.32], [9.45, 4.46, 1.4], [7.66, 1.94, 0.44], [2.25, 9.79, 0.11], [7.25, 5.41, 7.33], [1.24, 10.23, 4.98], [4.7, 0.34, 8.89], [0.62, 8.49, 8.38], [1.35, 7.54, 2.74], [2.36, 4.72, 7.11], [5.79, 7.76, 9.63], [1.71, 4.8, 10.09], [5.48, 3.99, 5.86], [0.52, 2.85, 6.74], [8.06, 5.05, 4.33], [3.32, 9.05, 7.42], [6.54, 7.34, 2.61]], "Ge": [[5.86, 7.55, 5.62], [1.49, 4.86, 4.28], [4.12, 6.2, 1.41], [7.19, 2.21, 8.1], [4.5, 5.27, 8.78], [0.12, 9.83, 2.05], [9.21, 0.26, 6.57], [2.77, 3.39, 2.28], [7.46, 0.24, 2.76], [0.32, 2.15, 9.84]], "O": [[4.21, 8.31, 5.94], [2.29, 2.94, 6.86], [7.86, 6.6, 3.58], [4.22, 6.82, 10.06], [0.35, 1.21, 6.02], [0.78, 7.03, 7.51], [8.87, 10.17, 1.3], [2.27, 8.84, 8.95], [2.86, 0.77, 4.95], [7.55, 8.05, 9.8], [5.75, 5.74, 1.86], [2.91, 4.86, 1.19], [8.07, 5.47, 0.72], [9.53, 9.59, 8.01], [3.91, 0.1, 0.21], [0.66, 0.71, 3.29], [10.0, 2.2, 8.23], [6.04, 5.87, 6.01], [7.94, 0.81, 9.39], [6.04, 6.22, 8.55], [5.01, 4.22, 10.04], [7.4, 8.24, 5.86], [7.85, 1.34, 6.65], [5.31, 7.46, 3.93], [5.59, 1.68, 8.47], [9.98, 8.15, 9.9], [1.76, 3.08, 9.96], [8.52, 1.6, 3.33], [4.66, 2.44, 5.41], [1.95, 8.4, 4.26], [0.83, 5.88, 3.05], [3.06, 4.24, 3.81], [4.27, 9.85, 3.12], [6.18, 1.23, 3.71], [0.84, 0.56, 0.15], [9.39, 2.67, 0.76], [9.96, 6.99, 5.33], [9.58, 9.56, 5.14], [3.2, 7.2, 2.53], [3.85, 2.08, 2.38], [7.44, 8.91, 3.27], [3.49, 0.5, 7.62], [4.99, 8.93, 8.52], [1.67, 9.13, 6.54], [0.55, 4.55, 7.24], [8.64, 6.06, 8.25], [2.66, 5.4, 8.75], [6.87, 3.08, 1.63], [0.17, 5.45, 0.27], [1.64, 8.95, 1.54], [4.2, 4.62, 7.09], [0.51, 3.44, 4.84], [7.46, 3.28, 9.53], [6.6, 4.01, 4.39], [5.63, 8.27, 1.25], [1.03, 3.24, 2.27], [8.94, 4.02, 3.1], [6.49, 0.56, 1.27], [8.51, 5.05, 6.0], [6.67, 3.71, 7.18], [10.0, 8.31, 2.91], [2.14, 5.86, 5.62]]}}, "density": {"method": "The volume that VASP's r²SCAN+rVV10 gave after the learned potential's quench.", "known_error": "It was 4% from the measured density (root mean square) in 45 oxide glasses and dense films.", "g_per_cm3": 3.76}, "thermal_conductivity": {"method": "Calculated by the harmonic theory of Allen and Feldman, in r²SCAN+rVV10 without spin, by our plane-wave PAW DFT code. That relaxed the cell's atoms again at its volume, to 0.003 eV/Å, and found its force constants by perturbation theory, at 500 eV and Γ. They were interpolated to 4×4×4 wavevectors, with the long-ranged forces of the Born charges. A mode's diffusivity sums its couplings to the others by the heat flux, and we gave that sum's delta function a Gaussian's standard deviation of 1.5 meV, which is four spacings of the lower half of the modes. The modes have Bose–Einstein statistics, and the structure is frozen at every temperature. Anharmonicity, the long free paths of sound waves, any electrons' heat and a film's interfaces are left out.", "known_error": "It usually reads low, and it failed its check on films. For about 55 bulk oxide glasses at room temperature, it gave a median 0.8 of the measured value, and 0.65 to 1.1 for eight in ten. About a quarter of those were measured as diffusivities, which we multiplied by our own heat capacities. For 19 oxide and nitride films the median was 0.8 too, but that range was 0.5 to 1.6, and it predicted the changes between one laboratory's films no better than assuming none. In–Zn and In–Ga–Zn oxides read 0.45 to 0.75, and no oxide of Hf or Zr could be checked. Other temperatures are nearly unchecked, and the cold values can be much lower still, as Si₃N₄'s was at 100 K.", "at_300_k_w_per_m_k": 1.23, "along_x_y_and_z_at_300_k_w_per_m_k": [1.31, 1.23, 1.16], "by_temperature_w_per_m_k": {"100 K": 0.484, "150 K": 0.754, "200 K": 0.963, "250 K": 1.12, "300 K": 1.23, "400 K": 1.38, "500 K": 1.47, "600 K": 1.52}}, "dielectric_response": {"method": "Perturbation theory in r²SCAN+rVV10 by our DFT code, on a shifted 2×2×2 mesh, with the ions' part from the harmonic modes at Γ. One soft mode can dominate that part in a cell.", "known_error": "These weren't themselves checked against measurements. In 356 oxide cells both constants were a median 2% above those of a method in VASP, whose static constant erred by about 25% against measured oxides. That one was 1.6 to 1.8 times too high for five of nine films with much La or Zr, and only 0.4 to 0.6 of the four highest measured constants, those of Nb₂O₅, SrTa₂O₆, LaLuO₃ and a bismuth borate.", "electronic_dielectric_constant": 3.0, "static_dielectric_constant": 9.36, "mean_born_charges_e": {"Al": 2.87, "Ge": 3.36, "O": -1.84}}, "run_times": ["r²SCAN+rVV10 relaxation, perturbation theory with a field and Allen–Feldman sums in our DFT code (100 atoms): 368 s on 16 vCPUs (AMD EPYC)."]}